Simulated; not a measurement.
{"formula": "MgV2O2F8", "space_group": "C2/m", "property": "refractive index and optical absorption", "method": {"name": "r²SCAN+rVV10 by independent particles, moved to HSE06's gap, without excitons, local fields, phonons or spin–orbit coupling", "program": "dft", "known_error": "In our tests on 54 crystals with direct gaps over 1.2 eV, it missed the refractive index measured below the gap by 3% on average, while Abbe numbers were about a quarter too high, and absorption near the edge was often only half the measured."}, "notes": ["Local fields would lower the index and the absorption most for light polarised perpendicular to its layers. In our tests on four layered semiconductors, that index less the one within the layers was 0.2 to 0.6 too high, so a large birefringence may be half the real one, and a small one many times too small or of the wrong sign.", "The onsets share the error of HSE06's gap. In our tests on 35 oxides of early transition metals to which it gave over 4 eV, HSE06's gap was always wider than the measured one, mostly an edge of absorption, by 1.0 eV on average.", "Coordinates of k are in the reciprocal axes of the conventional cell.", "The remaining notes are on the crystal's structure and ground state.", "In our tests on thirteen oxides of pentavalent V, the gap in r²SCAN was from 13% narrower than the measured one to 30% wider, and more often wider."], "values": {"refractive_index_at_long_wavelengths": 1.62, "electronic_permittivity": 2.63, "refractive_index_at_589_nm": 1.65, "refractive_index_at_589_nm_by_polarisation": {"along b": 1.57, "along a": 1.59, "perpendicular to the ab plane": 1.78}, "birefringence_at_long_wavelengths": 0.199, "birefringence_at_589_nm": 0.212, "abbe_number": 35, "onset_of_direct_absorption_at_1_per_μm_eV": 5.46, "onset_above_band_gap_eV": 0.03, "onset_of_direct_absorption_at_10_per_μm_eV": 6.31, "direct_absorption_at_589_nm_per_μm": 0, "efficiency_of_an_ideal_solar_cell_0.5_μm_thick_by_direct_absorption_percent": 0.0}, "structure": {"cell": {"a": 8.445, "b": 6.393, "c": 7.465, "beta": 117.15}, "sites": [["Mg", "2a", 0, 0, 0], ["V", "4i", 0.3114, 0, 0.7783], ["O", "4i", 0.2315, 0, 0.5455], ["F", "4i", 0.1139, 0, 0.8197], ["F", "4i", 0.452, 0, 0.138], ["F", "8j", 0.1686, 0.2191, 0.1657]], "relaxed_in": "r²SCAN+rVV10", "starting_structure": "a guess, made by putting other elements into another crystal's structure, and relaxing or resizing it with learned potentials"}, "ground_state": {"method": "r²SCAN+rVV10", "program": "dft", "energy_above_hull_meV_per_atom": 0, "magnetic_order": "none"}, "notes_on_the_results": {"notes": ["Every transition is moved up by 1.65 eV, which makes the least direct gap 5.43 eV, as in HSE06. That is also its band gap.", "The transition across r²SCAN+rVV10's least direct gap, at the zone-boundary point k = (0, 0, 0.5), is weak: its Kane energy 2|p|²/m is 0.03 eV, as a mean over polarisations. That is summed over the 2 transitions within about 0.03 eV of the lowest. The first transition at that point whose mean Kane energy is 1 eV or more lies 0.98 eV higher.", "Some polarisation reaches 1 per μm at 5.43 eV, and at 5.53 eV all of them do, a spread of 0.11 eV. The first polarisation lies along b and the last at 15° from c, 90° apart.", "Up to 12 eV, the mean ε₂, smoothed, has 8 peaks, of which the lowest in energy and the most prominent are 0.43 at 5.7 eV, 2.6 at 6.5 eV, 7.6 at 7.1 eV and 4.3 at 10.3 eV."]}, "run_times": {"this_property": ["HSE06 single point with band energies (13 atoms, 32 k-points, bands at 3 k-points): 13 s on 16 vCPUs (AMD EPYC).", "r²SCAN+rVV10 single point with independent-particle optics, 2 runs (13 atoms, 100 k-points): 24 s (1 k-point for the optics, 33 empty bands) and 2.7 min (50 empty bands) on 4 vCPUs (AMD EPYC).", "Together these used 16 vCPU-minutes."]}}